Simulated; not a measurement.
{"formula": "Y2TeSe2", "space_group": "Immm", "property": "dielectric response", "method": {"name": "r²SCAN perturbation theory for the field, and r²SCAN+rVV10 finite displacements for the vibrations, at 0 K", "program": "dft", "known_error": "In our tests against measurements, in r²SCAN, electronic permittivities of main-group and closed-shell compounds were typically 4% too high (65 crystals), and static ones under 20 were 4% off (85, mostly measured at room temperature)."}, "notes": ["The indices and the reflectance, at normal incidence, hold well below the gap and above the vibrations, and the polarisability is by Clausius and Mossotti's relation. A single permittivity is a mean over directions, and the single index and the reflectance follow from the mean electronic permittivity. The principal indices are listed lowest first, and the birefringence is their spread.", "Tensors have x along a and y in the plane of a and b, and a Born tensor is that of the atom at its site's listed position, with a row for each direction of the field.", "The listed frequencies are harmonic, at Γ and transverse, with each degenerate set given once. Stability away from Γ wasn't calculated.", "The values leave out spin–orbit coupling.", "The remaining notes are on the crystal's structure and ground state.", "The gap in r²SCAN+rVV10 is typically 20 to 30% too narrow, by our tests.", "With spin–orbit coupling a gap in r²SCAN+rVV10 is usually too narrow, so it needn't be nearer the real one than the gap without."], "structure": {"cell": {"a": 4.225, "b": 5.631, "c": 13.301}, "sites": [["Y", "4i", 0, 0, 0.1658], ["Te", "2b", 0, 0.5, 0.5], ["Se", "4j", 0.5, 0, 0.3096]], "relaxed_in": "r²SCAN+rVV10", "starting_structure": "a calculated one, made by putting other elements into a structure from the Materials Project or the Crystallography Open Database and relaxing it with the learned potential PET-OMat"}, "values": {"static_permittivity": 14.4, "electronic_permittivity": 6.83, "ionic_permittivity": 7.57, "refractive_index": 2.61, "principal_refractive_indices": [2.524, 2.578, 2.736], "birefringence": 0.212, "reflectance_below_the_gap": 0.199, "electronic_polarisability_Å3_per_formula_unit": 24.9, "static_permittivity_tensor": [[16.3, 0, 0], [0, 15.0, 0], [0, 0, 11.9]], "electronic_permittivity_tensor": [[7.49, 0, 0], [0, 6.37, 0], [0, 0, 6.65]], "born_charges_e": [{"site": "Y", "mean": 3.95, "tensor": [[4.27, 0, 0], [0, 4.0, 0], [0, 0, 3.58]]}, {"site": "Te", "mean": -2.63, "tensor": [[-3.74, 0, 0], [0, -0.71, 0], [0, 0, -3.42]]}, {"site": "Se", "mean": -2.64, "tensor": [[-2.4, 0, 0], [0, -3.64, 0], [0, 0, -1.87]]}], "infrared_active_frequencies_cm-1": [40, 120, 150, 154, 168, 185], "permittivity_that_each_adds": [0.81, 0.1, 0.06, 2.85, 1.68, 2.08], "other_optical_frequencies_cm-1": [95, 97, 111, 155, 192, 203], "highest_polar_longitudinal_frequency_cm-1": 261}, "ground_state": {"method": "r²SCAN+rVV10", "program": "dft", "energy_above_hull_meV_per_atom": 14, "magnetic_order": "none"}, "notes_on_the_results": {"notes": ["Of the 7.57 that the ions add to the mean permittivity, 2.85 comes from the vibration at 154 cm⁻¹ (kinetic energy 60% Y and 31% Se), 2.08 from that at 185 cm⁻¹ (55% Se and 45% Y) and 1.68 from that at 168 cm⁻¹ (61% Y, 29% Se and 10% Te). The lowest vibration that adds 0.1 or more is at 40 cm⁻¹ (72% Te, 17% Y and 11% Se), and adds 0.81. The polar vibrations' mean frequency, weighted by what each adds and taken over inverse squares, is 100 cm⁻¹.", "The lowest optical vibration's kinetic energy is 72% Te, 17% Y and 11% Se, and the highest one's 77% Se and 23% Y.", "The structure's symmetry forbids piezoelectricity."]}, "run_times": {"this_property": ["r²SCAN+rVV10 finite-difference Γ-point phonons with their ground state (5 atoms, 96 k-points): 45 s on 4 vCPUs (AMD EPYC 9R45).", "r²SCAN DFPT permittivity and Born charges with their ground state (5 atoms, 96 k-points, further k-points of its own for the field's response): 31 s on 4 vCPUs (Intel Xeon 6975P-C).", "Together these used 5.1 vCPU-minutes."]}}